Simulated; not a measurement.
{"formula": "ZrTi6Ge4", "space_group": "R-3m", "property": "Bader charges", "method": {"name": "r²SCAN, with Bader's analysis of the density", "program": "our DFT code", "known_error": "In our tests on over 100 crystals, our DFT code's and VASP's mean charges of an element differed by 0.01 e in the median, and by about 0.3 e at most, in perchlorates, where our DFT code's match a calculation with all the electrons."}, "notes": ["Sites are numbered by element in the order of the structure's list, and are given only where an element's atoms differ by 0.05 e or more.", "A Bader charge is not an oxidation state: in a salt it's usually smaller, and in an alloy it also counts how the atoms share the space.", "Our own script averages the atoms' charges, and gives any maximum of the density on a bond between two like atoms of a non-metal or metalloid to those atoms.", "Electrons between the atoms, as in an electride, count as an atom's unless the density has a maximum there."], "caution": "The crystal's structure or ground state is in some doubt; see the notes after the results.", "values": {"mean_charges_e": {"Zr": 1.48, "Ti": 0.9, "Ge": -1.73}, "charges_of_unlike_sites_e": {"Ge1": -1.92, "Ge2": -1.53}, "mean_basin_volumes_Å3": {"Zr": 15.8, "Ti": 12.2, "Ge": 23.5}}, "structure": {"cell": {"a": 5.468, "c": 21.211}, "sites": [["Zr", "3a", 0, 0, 0], ["Ti", "18h", 0.1653, 0.8347, 0.4369], ["Ge", "6c", 0, 0, 0.1269], ["Ge", "6c", 0, 0, 0.3329]], "relaxed_in": "r²SCAN", "starting_structure": "a calculated one from the Open Quantum Materials Database"}, "ground_state": {"method": "r²SCAN", "program": "our DFT code", "energy_above_hull_meV_per_atom": 116, "magnetic_order": "ferromagnetic", "kind_of_order_is_decided_in_this_method": false}, "notes_on_the_results": {"notes": ["The remaining notes are on the crystal's structure and ground state.", "The magnetic order is undecided, since the lowest states are too close to rank with confidence. DFT often gives a metal weak moments that the real one lacks, so this one's may not be real."]}, "run_times": {"this_property": ["Our DFT code, r²SCAN single point with Bader charges (11 atoms, 784 k-points, spin-polarised): 45 s on 16 vCPUs (Intel Xeon)."]}}